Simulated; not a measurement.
{"formula": "GeSe2", "space_group": "P2_1/c", "property": "point defect", "of": {"defect": "interstitial H"}, "method": {"name": "HSE06 supercell at one k-point, with the atoms relaxed from where r²SCAN+rVV10 left them after a search in PBEsol, and corrected for its size, with r²SCAN+rVV10's changes of energy in a larger supercell of 192 atoms", "program": "VASP 6.6.1, with our DFT code for the band gap and the permittivities, and pydefect 0.10.1 for the correction", "known_error": "This sort of defect wasn't checked systematically, but donors' levels deeper than 0.1 eV were 0.3 eV from measured ones on average, and anion vacancies' 0.5 eV; those tests had no larger supercell and no relaxation in the hybrid."}, "notes": ["Charges from +1 to −1 were calculated, in a supercell of 96 atoms whose images lie 13.7 Å apart. There, at one mean-value k-point, away from Γ, VASP relaxed 45 defect structures with PBEsol, and then, with r²SCAN+rVV10, the best at each charge that the defect held. A relaxation stops, often at its first step in the second functional, once it is predicted to gain under 4 meV more in the first or 8 meV in the second, and that gain is counted. One that runs out of steps may have up to 50 meV left. The size correction (after Kumagai and Oba) uses a static permittivity of 5.4 to 9.5 by axis.", "Only its likeliest places were calculated, so a lower one may have been missed. Only the nearest neighbours are listed, so longer bonds may be left out.", "The remaining notes are on the crystal's structure and ground state.", "A real form can lie above another if it is made at high pressure or temperature. DFT can also misrank two forms, as r²SCAN puts rutile above anatase, and hcp Co above bcc.", "The gap in r²SCAN+rVV10 is typically 20 to 30% too narrow, by our tests."], "caution": "Some of these results are doubtful; see the notes after them.", "values": {"host_band_gap_eV": 2.52, "stable_charges": [1, -1], "further_charges_may_be_stable": true, "transition_levels": [{"charges": "+1/-1", "above_valence_band_eV": 1.69, "below_conduction_band_eV": 0.83}]}, "structure": {"cell": {"a": 7.035, "b": 16.937, "c": 11.844, "beta": 90.84}, "sites": [["Ge", "4e", 0.1708, 0.1492, 0.2772], ["Ge", "4e", 0.1592, 0.5005, 0.2994], ["Ge", "4e", 0.342, 0.1537, 0.7216], ["Ge", "4e", 0.326, 0.6903, 0.2269], ["Se", "4e", 0.0824, 0.6605, 0.0948], ["Se", "4e", 0.1585, 0.2449, 0.1334], ["Se", "4e", 0.174, 0.0223, 0.1927], ["Se", "4e", 0.2296, 0.116, 0.9019], ["Se", "4e", 0.2774, 0.0358, 0.6195], ["Se", "4e", 0.326, 0.6775, 0.791], ["Se", "4e", 0.3278, 0.6071, 0.3863], ["Se", "4e", 0.4259, 0.1705, 0.4034]], "relaxed_in": "r²SCAN+rVV10", "starting_structure": "a calculated one from the Materials Project"}, "ground_state": {"method": "r²SCAN+rVV10", "program": "our DFT code", "energy_above_hull_meV_per_atom": 9, "magnetic_order": "none"}, "notes_on_the_results": {"notes": ["VASP then relaxed the perfect cell and four of the defect's structures in HSE06, on the same lattice but without dispersion forces. The perfect cell's atoms moved by up to 0.03 Å, which gained 0.13 eV, and the defect's structures were given the same moves beforehand. The valence-band top is the perfect cell's highest level, moved by r²SCAN's step from its k-point to the true top. The gap of 2.52 eV is HSE06's by our DFT code on r²SCAN's structure, plus the 0.08 eV by which relaxing widened it at the cell's k-point.", "With r²SCAN+rVV10, VASP also relaxed the states that are stable or nearly so in a larger supercell, of 192 atoms whose images lie 18.3 Å apart, and corrected them likewise. That changed their energies by 0.00 eV at +1, −0.01 eV at 0 and 0.00 eV at −1. HSE06 wasn't run in that cell, and its energies at those charges are given the same changes.", "As the Fermi level rises through the gap, the defect's charge goes from +1 to −1. (+1/−1) lies 1.69 eV above the valence-band top and 0.83 eV below the conduction-band bottom. It takes more than one electron at once, but there the charge 0 lies 0.01 eV higher, so near that a negative U isn't shown.", "Counting from the valence-band top, the study from r²SCAN+rVV10's energies, in HSE06's gap of 2.44 eV on r²SCAN's structure, has (+1/0) at 1.42 eV; (0/−1) unsettled at 1.66 eV. That study's energy at a charge of 0 isn't plain r²SCAN's, whose self-interaction tends to spread a carrier. The trapped electron's energy is taken from its orbital, as calculated in the same structure without that carrier. Not all of that study's levels are settled.", "At a charge of +1, it has 1 Se at 1.48 Å. At a charge of −1, it has 1 Se at 1.49 Å, and one Se atom has moved 1.0 Å towards it.", "The defect's own relaxation in HSE06 gained 0.02 eV at +1, 0.03 eV at 0 and 0.02 eV at −1. With self-interaction taken out, the study in r²SCAN traps an electron 1.02 eV from the conduction-band bottom, at a charge of 0. Methods can differ by half an eV or more on such a carrier, even on one structure.", "From H₂ gas at 1000 K and 1 bar, whatever else that would form, H⁺ costs 0.17 eV with the Fermi level at the valence-band top.", "The following capture's numbers are only for information, and aren't settled, since one of its two states isn't counted as stable. At a charge of −1 the defect can capture a hole from the valence-band top, which frees 1.68 eV. The atoms then rearrange, by 18.2 amu^½ Å in mass-weighted distance, and give 0.88 eV to phonons, so the emission peaks at 0.80 eV. Of that relaxation, 0.04 eV is the correction for the cell's size, mostly for the ions' polarisation beyond it. The motion and its forces are only those within the cell. An atom moves by 1.5 Å or more, so that distance is too long if a like site lies nearer. By the forces that set off that motion, the phonons' mean energy is 19 meV, and so the Huang–Rhys factor is 47. That makes the band 0.30 eV wide at half its height in the cold, and 0.51 eV at 300 K. The two states' parabolas cross 0.18 eV up, which is the classical barrier to capture without light. Any error in HSE06's gap passes into these energies. This capture is at the level (0/−1), 1.68 eV above the valence-band top and 0.84 eV below the conduction-band bottom. That isn't among the levels above, since the state at a charge of 0 misses being stable by 0.01 eV where it comes nearest. In that state, with one unpaired electron and 85% of the atoms' spin on one Ge and three Se, it has 1 Se at 1.48 Å.", "HSE06 often makes so wide a gap too narrow, by a few tenths of an eV or, in the widest, by over 2 eV, so levels may lie further from one edge or both than is given, and one just inside the true gap may be missed.", "The remaining notes are on the crystal's structure and ground state.", "The crystal lies 9 meV per atom above another structure of this formula, one from the Materials Project in space group I-42d, whose strongest bonds, judged by their lengths, form a three-dimensional network."]}, "run_times": {"this_property": ["Our DFT code, r²SCAN single point (48 atoms, 8 k-points): 43 s on 4 vCPUs (AMD EPYC 9R45).", "Our DFT code, r²SCAN single point (48 atoms, 36 k-points): 36 s on 16 vCPUs (AMD EPYC).", "Our DFT code, r²SCAN single point with band energies, 4 runs (48 atoms): from 37 s (8 k-points, bands at 10 k-points) to 62 s (8 k-points, bands at 27 k-points) on 16 vCPUs (Intel Xeon), summing to 3.1 min.", "Our DFT code, HSE06 single point with band energies (48 atoms, 4 k-points, bands at 2 k-points): 50 min on 32 vCPUs (AMD EPYC).", "Our DFT code, r²SCAN DFPT Γ-point phonons, permittivity and Born charges with their ground state (48 atoms, 12 k-points, 30-point k-mesh for the density and further k-points of its own for the field's response): 30 min on 16 vCPUs (Intel Xeon).", "pydefect, finite-size charge corrections, 57 runs: 2 to 8 s each on 4 vCPUs, summing to 2.8 min.", "Its runs, timed or not, include those on the perfect crystal, and the semilocal search for the defect's structures."]}}